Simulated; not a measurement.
{"material": "amorphous Hf₅₉Al₁₈Zr₁₈Ti₅ oxide", "nominal_atomic_percent": {"Al": 6.19, "Hf": 20.27, "O": 65.64, "Ti": 1.72, "Zr": 6.19}, "how_its_cells_were_made": "The learned potential PET-MAD-S 1.6 cooled 6 melts of about 99 atoms (starting temperature 3900 to 4400 K) at 86 to 96 K/ps, with its pressure corrected to DFT's, to 45% of their starting temperature, and then to 300 K in a few ps. VASP, in r²SCAN+rVV10 without spin, then relaxed each glass's atoms and volume at 0 K. Springs kept the hot anions from pairing. So fast a quench leaves more disorder than a real glass has, and the composition may really crystallise or unmix.", "cell": "Number 2 of 6. One cell's values scatter about the glass's.", "atoms_in_the_cell": {"Al": 6, "Hf": 20, "O": 65, "Ti": 2, "Zr": 6}, "structure": {"method": "A learned potential's quench, last relaxed in r²SCAN+rVV10 by our DFT code.", "cubic_cell_side_angstrom": 10.667, "positions_angstrom": {"Al": [[6.31, 2.41, 6.22], [8.72, 0.94, 7.51], [0.26, 9.79, 6.12], [3.06, 1.8, 2.48], [7.56, 8.59, 8.52], [0.85, 1.31, 4.04]], "Hf": [[1.04, 4.12, 1.1], [2.32, 7.28, 1.8], [10.31, 10.07, 9.41], [0.63, 9.95, 1.7], [8.62, 5.53, 2.09], [6.38, 7.29, 0.77], [9.16, 8.14, 3.64], [3.7, 6.35, 6.29], [6.07, 8.46, 5.55], [3.55, 5.99, 9.69], [0.35, 3.73, 8.2], [5.17, 0.17, 7.77], [7.53, 10.35, 0.89], [8.51, 0.48, 4.34], [2.62, 9.14, 8.76], [6.65, 5.37, 8.38], [4.61, 5.02, 2.3], [1.94, 4.4, 4.29], [10.54, 6.34, 6.0], [5.21, 2.64, 10.58]], "O": [[5.63, 3.02, 2.08], [4.25, 7.88, 5.13], [2.95, 7.98, 10.47], [0.39, 4.25, 5.73], [7.29, 8.85, 10.22], [6.7, 4.05, 6.63], [4.37, 4.42, 0.19], [4.54, 5.01, 8.06], [6.97, 1.23, 7.36], [5.56, 6.65, 9.65], [7.24, 7.07, 4.42], [6.54, 5.62, 1.97], [7.89, 4.3, 3.74], [7.67, 9.4, 4.52], [9.0, 4.38, 8.89], [3.81, 1.35, 0.85], [6.19, 9.03, 7.55], [4.01, 0.55, 3.28], [1.35, 1.11, 2.33], [2.07, 5.73, 0.51], [0.16, 3.16, 10.24], [5.36, 10.38, 5.61], [2.32, 2.27, 4.41], [1.43, 10.59, 5.04], [2.84, 5.89, 3.16], [10.24, 8.17, 9.88], [9.74, 6.26, 3.73], [9.33, 2.62, 7.01], [2.91, 3.56, 2.28], [0.85, 9.59, 7.77], [4.51, 1.98, 8.84], [9.55, 10.39, 0.66], [7.31, 2.13, 4.77], [2.6, 9.3, 2.08], [1.48, 10.18, 10.36], [4.59, 1.96, 6.28], [3.27, 4.35, 5.89], [7.63, 0.95, 2.53], [9.39, 1.3, 9.14], [8.17, 7.75, 1.96], [1.61, 2.36, 7.49], [5.26, 4.97, 4.25], [9.55, 0.23, 6.08], [9.95, 10.11, 3.31], [5.81, 9.37, 1.5], [1.8, 6.35, 5.44], [10.21, 5.47, 0.8], [5.93, 6.52, 6.56], [6.9, 1.29, 10.61], [7.89, 6.05, 0.02], [0.44, 8.02, 2.22], [0.14, 5.88, 7.94], [8.4, 3.41, 1.43], [8.06, 6.94, 8.26], [3.34, 10.27, 7.18], [6.69, 3.67, 9.58], [4.38, 10.0, 9.52], [3.08, 7.3, 7.97], [2.19, 4.49, 8.83], [8.71, 9.83, 8.14], [10.24, 8.28, 5.54], [0.42, 4.09, 2.95], [8.7, 5.44, 5.98], [9.94, 2.01, 4.15], [4.44, 6.91, 1.5]], "Ti": [[6.77, 5.49, 5.15], [7.24, 2.78, 2.76]], "Zr": [[9.19, 3.58, 5.32], [4.02, 10.0, 0.89], [9.6, 6.35, 9.64], [3.52, 0.49, 5.18], [8.55, 2.88, 10.11], [3.37, 3.25, 7.6]]}}, "density": {"method": "The volume that VASP's r²SCAN+rVV10 gave after the learned potential's quench.", "known_error": "It was 4% from the measured density (root mean square) in 45 oxide glasses and dense films.", "g_per_cm3": 7.41}, "thermal_conductivity": {"method": "Calculated by the harmonic theory of Allen and Feldman, in r²SCAN+rVV10 without spin, by our plane-wave PAW DFT code. That relaxed the cell's atoms again at its volume, to 0.003 eV/Å, and found its force constants by perturbation theory, at 500 eV and Γ. They were interpolated to 4×4×4 wavevectors, with the long-ranged forces of the Born charges. A mode's diffusivity sums its couplings to the others by the heat flux, and we gave that sum's delta function a Gaussian's standard deviation of 1.2 meV, which is four spacings of the lower half of the modes. The modes have Bose–Einstein statistics, and the structure is frozen at every temperature. Anharmonicity, the long free paths of sound waves, any electrons' heat and a film's interfaces are left out.", "known_error": "It usually reads low, and it failed its check on films. For about 55 bulk oxide glasses at room temperature, it gave a median 0.8 of the measured value, and 0.65 to 1.1 for eight in ten. About a quarter of those were measured as diffusivities, which we multiplied by our own heat capacities. For 19 oxide and nitride films the median was 0.8 too, but that range was 0.5 to 1.6, and it predicted the changes between one laboratory's films no better than assuming none. In–Zn and In–Ga–Zn oxides read 0.45 to 0.75, and no oxide of Hf or Zr could be checked. Other temperatures are nearly unchecked, and the cold values can be much lower still, as Si₃N₄'s was at 100 K.", "cautions": ["Some of these results are doubtful; see the notes after them."], "at_300_k_w_per_m_k": 0.838, "along_x_y_and_z_at_300_k_w_per_m_k": [0.834, 0.88, 0.801], "by_temperature_w_per_m_k": {"100 K": 0.397, "150 K": 0.556, "200 K": 0.68, "250 K": 0.771, "300 K": 0.838, "400 K": 0.923, "500 K": 0.972, "600 K": 1.0}, "notes_on_the_results": {"cautions": ["In this cell, some interpolated modes away from Γ are imaginary, and are left out."]}}, "dielectric_response": {"method": "Perturbation theory in r²SCAN+rVV10 by our DFT code, on a shifted 2×2×2 mesh, with the ions' part from the harmonic modes at Γ. One soft mode can dominate that part in a cell.", "known_error": "These weren't themselves checked against measurements. In 356 oxide cells both constants were a median 2% above those of a method in VASP, whose static constant erred by about 25% against measured oxides. That one was 1.6 to 1.8 times too high for five of nine films with much La or Zr, and only 0.4 to 0.6 of the four highest measured constants, those of Nb₂O₅, SrTa₂O₆, LaLuO₃ and a bismuth borate.", "electronic_dielectric_constant": 4.18, "static_dielectric_constant": 19.3, "mean_born_charges_e": {"Al": 3.01, "Hf": 4.97, "O": -2.4, "Ti": 4.55, "Zr": 4.97}}, "run_times": ["r²SCAN+rVV10 relaxation, perturbation theory with a field and Allen–Feldman sums in our DFT code (99 atoms): 830 s on 16 vCPUs (AMD EPYC)."]}